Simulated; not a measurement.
{"formula": "ZnV2O6", "space_group": "Pbcn", "property": "point defect", "of": {"defect": "Li on Zn's site"}, "method": {"name": "DD-RSH-CAM supercell at one k-point, with the atoms held where r²SCAN left them after a search in PBEsol, and corrected for its size", "program": "VASP 6.6.1, with our DFT code for the band gap and the permittivities, and pydefect 0.10.1 for the correction", "known_error": "Four deep acceptors' levels were 0.4 to 1.2 eV deeper than measured."}, "notes": ["Charges from +3 to −1 were calculated, in a supercell of 144 atoms whose images lie 11.1 Å apart. There, at one mean-value k-point, away from Γ, VASP relaxed 15 defect structures with PBEsol, and then, with r²SCAN, the best at each charge that the defect held. A relaxation stops, often at its first step in the second functional, once it is predicted to gain under 4 meV more in the first or 8 meV in the second, and that gain is counted. One that runs out of steps may have up to 50 meV left. The size correction (after Kumagai and Oba) uses a static permittivity of 22 to 34 by axis.", "VASP then ran DD-RSH-CAM on three of the defect's structures and on the perfect cell, with the atoms held. Those are the states that were stable in r²SCAN or might become so, and the hybrid hasn't tested any other charge. The valence-band top is the perfect cell's highest level, moved by r²SCAN's step from its k-point to the true top, and the gap of 4.2 eV is DD-RSH-CAM's by our DFT code. DD-RSH-CAM's share of exact exchange falls from 100% at short range to 15% at long range, which is the inverse of the crystal's electronic permittivity, and is half way between at 0.3 Å. Where a band edge is made of d levels whose shell isn't full, DD-RSH-CAM's gap can be far too wide: by 1 to 3 eV in the monoxides from MnO to NiO (Liu et al., 2020, J. Phys.: Condens. Matter 32, 015502). In our tests it is 0.7 eV too wide in TiO₂, whose shell is empty, and in LiCoO₂, whose cobalt has no moment, it is 6.5 eV where HSE06 gives 4.2.", "This Li has no valence electron left to give once the defect's charge is −1, so at +1 the further holes are on the host's atoms. Only the nearest neighbours are listed, so longer bonds may be left out.", "The remaining notes are on the crystal's structure and ground state.", "In our tests on thirteen oxides of pentavalent V, the gap in r²SCAN was from 13% narrower than the measured one to 30% wider, and more often wider."], "caution": "Some of these results are doubtful; see the notes after them.", "structure": {"cell": {"a": 13.515, "b": 5.589, "c": 4.778}, "sites": [["Zn", "4c", 0, 0.188, 0.25], ["V", "8d", 0.1627, 0.3158, 0.7464], ["O", "8d", 0.0837, 0.1247, 0.5988], ["O", "8d", 0.0984, 0.3997, 0.0516], ["O", "8d", 0.2467, 0.3644, 0.4046]], "relaxed_in": "r²SCAN", "starting_structure": "a calculated one from the Materials Cloud three-dimensional crystals database, as copied in the data set Massive Atomic Diversity"}, "values": {"host_band_gap_eV": 4.2, "stable_charges": null, "transition_levels": [{"charges": "+1/-1", "above_valence_band_eV": null, "below_conduction_band_eV": null}]}, "ground_state": {"method": "r²SCAN", "program": "our DFT code", "energy_above_hull_meV_per_atom": 11, "magnetic_order": "none"}, "notes_on_the_results": {"notes": ["The study in r²SCAN has these doubts. At a charge of +1, but for the move of the valence-band top to HSE06's, holes are bound hardly more deeply than in the perfect crystal, if at all, and may lie on the host. So that charge isn't counted. The charge 0 misses being stable by 0.33 eV. But its hole is taken to move with the valence-band top from r²SCAN to HSE06, which adds 0.64 eV, while those at +1 aren't, in much the same structure. So it may be stable, and its energy and levels aren't settled. Whether a charge more positive than 0 is stable isn't known, since that turns on an energy that this method can't give. The hybrid ran only on its structures, so a level beside a charge of +1 isn't settled here either.", "As the Fermi level rises through the gap, the defect's charge seems to go from +1 to −1. (+1/−1) isn't settled, and came out 1.37 eV above the valence-band top and 2.83 eV below the conduction-band bottom. It takes more than one electron at once (negative U), and there the charge 0 lies 0.21 eV higher.", "Counting from the valence-band top, the study from r²SCAN's energies, in HSE06's gap of 3.5 eV, has (+1/−1) at 0.75 eV. That puts (+1/−1) 2.75 eV below HSE06's conduction-band bottom. Not all of that study's levels are settled.", "At a charge of −1, it has 6 O at 2.04 to 2.23 Å, where Zn had 6 O at 2.02 to 2.20 Å. At a charge of +1, it has 6 O at 2.02 to 2.22 Å, where Zn had 6 O at 2.02 to 2.20 Å, and one O atom has moved 1.0 Å off its site, and two O have formed a bond of 1.47 Å.", "At a charge of 0, DD-RSH-CAM leaves a force of 1.9 eV/Å, net of any in the perfect cell, on an atom of a localised state that misses being stable by 0.21 eV, so that state might gain up to some tenths of an eV by relaxing.", "The remaining notes are on the crystal's structure and ground state.", "Another structure of this formula, one from the Materials Project in space group C2/m, lies 6 meV per atom below the crystal."]}, "run_times": {"this_property": ["Our DFT code, r²SCAN DFPT permittivity and Born charges with their ground state (36 atoms, 40 k-points, further k-points of its own for the field's response): 31 s on 16 vCPUs (AMD EPYC).", "Our DFT code, RPA@r²SCAN dielectric matrix at one q-point with its ground state (36 atoms, 4 k-points, 1,506 empty bands, 150 eV screening cutoff): 98 s on 16 vCPUs (AMD EPYC).", "Our DFT code, DD-RSH-CAM single point (36 atoms, 24 k-points): 3.2 min on 16 vCPUs (AMD EPYC).", "Our DFT code, DD-RSH-CAM's screened stand-in single point with band energies (36 atoms, 24 k-points, bands at 6 k-points): 6.5 min on 16 vCPUs (AMD EPYC).", "Our DFT code, r²SCAN single point (36 atoms, 24 k-points): 17 s on 4 vCPUs (AMD EPYC).", "Our DFT code, HSE06 single point with band energies (36 atoms, 24 k-points, bands at 6 k-points): 4.4 min on 16 vCPUs (AMD EPYC).", "Our DFT code, r²SCAN single point with band energies (36 atoms, 64 k-points, bands at 4 k-points): 8 s on 16 vCPUs (AMD EPYC).", "Our DFT code, r²SCAN DFPT Γ-point phonons, permittivity and Born charges with their ground state (36 atoms, 40 k-points, further k-points of its own for the field's response): 1.8 min on 16 vCPUs (AMD EPYC).", "pydefect, finite-size charge corrections, 23 runs: 2 to 7 s each on 4 vCPUs, summing to 76 s.", "Its runs, timed or not, include those on the perfect crystal, and the semilocal search for the defect's structures."]}}